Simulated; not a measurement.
{"formula": "C12H8Br2N2O2Ru", "space_group": "Pc", "property": "spin–orbit splittings at the band edges", "method": {"name": "r²SCAN with spin–orbit coupling", "program": "dft", "known_error": "In our tests on 11 semiconductors with no atom heavier than tellurium, r²SCAN's split-off energies were typically 5% under the measured ones (in Carrier and Wei, arXiv:cond-mat/0403409), while its gaps are usually too narrow, and its spin splittings have had only one test against measurement (Sakano et al., arXiv:1205.3005)."}, "notes": ["The bands, and so the gap, were made self-consistent with spin–orbit coupling, with no atom moved.", "Coordinates of k are in the reciprocal axes of the conventional cell.", "The remaining notes are on the crystal's structure and ground state.", "In a crystal of molecules, the gap in r²SCAN+rVV10 was typically 35 to 45% narrower than by G₀W₀ in our tests."], "caution": "Some of these results are doubtful; see the notes after them.", "values": {"r²SCAN_gap_without_the_coupling_eV": 2.22, "r²SCAN_gap_with_the_coupling_eV": 2.17, "valence_top_at": "near k = (0, 0.04, 0)", "conduction_bottom_at": "near k = (0.5, 0.5, −0.04)", "valence_spin_splitting_meV": 5, "valence_spin_splitting_coefficient_α_eV_Å": 0.07, "conduction_spin_splitting_meV": 0, "conduction_spin_splitting_coefficient_α_eV_Å": "under 0.05"}, "structure": {"cell": {"a": 8.26, "b": 6.865, "c": 13.265, "beta": 113.8}, "sites": [["N", "2a", 0, 0.0612, 0], ["N", "2a", 0.0081, 0.3945, 0.9012], ["H", "2a", 0.1348, 0.1673, 0.6011], ["H", "2a", 0.1542, 0.3859, 0.3707], ["H", "2a", 0.5572, 0.1115, 0.875], ["H", "2a", 0.5633, 0.3712, 0.8038], ["H", "2a", 0.5689, 0.1948, 0.472], ["H", "2a", 0.5904, 0.3198, 0.2213], ["H", "2a", 0.8677, 0.3392, 0.5901], ["H", "2a", 0.8964, 0.1951, 0.2527], ["Ru", "2a", 0.2239, 0.221, 0.0055], ["C", "2a", 0.0057, 0.1071, 0.5524], ["C", "2a", 0.0222, 0.4374, 0.3544], ["C", "2a", 0.3913, 0.0473, 0.0971], ["C", "2a", 0.405, 0.375, 1.0004], ["C", "2a", 0.6843, 0.0498, 0.9264], ["C", "2a", 0.6933, 0.4259, 0.8178], ["C", "2a", 0.6909, 0.1235, 0.4813], ["C", "2a", 0.7091, 0.3997, 0.2702], ["C", "2a", 0.8409, 0.1406, 0.9374], ["C", "2a", 0.8452, 0.3247, 0.8832], ["C", "2a", 0.8543, 0.2034, 0.5458], ["C", "2a", 0.8758, 0.3305, 0.2877], ["O", "2a", 0.4928, 0.0625, 0.653], ["O", "2a", 0.5182, 0.4684, 0.9972], ["Br", "2a", 0.2056, 0.0388, 0.8348], ["Br", "2a", 0.2145, 0.4174, 0.1657]], "relaxed_in": "r²SCAN+rVV10", "starting_structure": "a measured one from the Crystallography Open Database"}, "ground_state": {"method": "r²SCAN+rVV10", "program": "dft", "energy_above_hull_meV_per_atom": 202, "magnetic_order": "none"}, "notes_on_the_results": {"notes": ["Without the coupling, the valence edge at Γ has three levels within 323 meV. With it, the second pair of levels there lies 180 meV lower than the first, and the third 375 meV lower. The closest fit to one threefold level has a split-off energy of 169 meV. That doesn't count as a value, since levels so far apart may be unrelated, and fit by chance.", "Without the coupling, the conduction edge isn't a threefold level that lies clear of the other bands, so it gets no split-off energy.", "Spins at the valence edge: the band's two branches lie 5.1 meV apart. The edge lies 0.038 Å⁻¹ from Γ, where time reversal makes them meet, and under 1 meV higher than the band there. Near Γ they part by 2αk, with a linear coefficient α of 0.07 eV Å along [0 1 0] and next to nothing across it. The spins keep mostly to one axis, along [0 0 1]. Their component along it makes up 99% of their squared length, with each direction of k weighted by its splitting squared. Rashba's pattern makes up 59% of the spins' squared length, with the same weights.", "Spins at the conduction edge: the band's two branches lie within 1 meV of each other. Near the zone-boundary point k = (0.5, 0.5, 0) they have no splitting that is linear in k, or one with a coefficient under 0.05 eV Å. The fit gives about 0.020, which is too small to be resolved here."]}, "run_times": {"this_property": ["r²SCAN single point, 2 runs (54 atoms): 10 s (18 k-points) and 40 s (60 k-points) on 16 vCPUs (Intel Xeon).", "r²SCAN single point with band energies, 2 runs (54 atoms, 18 k-points): 32 s (bands at 41 k-points) and 35 s (bands at 45 k-points) on 16 vCPUs (Intel Xeon).", "r²SCAN+SOC single point with band energies (54 atoms, 18 k-points, with a search for the band edges over many further k-points): 4.4 min on 16 vCPUs (Intel Xeon).", "Together these used 1.7 vCPU-hours."]}}